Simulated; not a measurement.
{"material": "amorphous SiO₂/largely crystalline HfO₂ with an oxide layer of 75% Tl and 25% Ti", "family": "dipole layers between amorphous silica and largely crystalline hafnia", "design": {"dopant": "Tl", "codopant": "Ti", "share": 25}, "added_cations_1e14_per_cm2": {"Ti": 1.81, "Tl": 5.44}, "method": "Learned potentials made this structure. NEP89 quenched the two films, and PET-MAD relaxed them, and then, with every mass set to 25 u, melted the middle of the stack at 5000 K, held it at 3200 K for 4.5 ps, cooled it to 1400 K in 9 ps and then to 100 K, and relaxed it. r²SCAN at 500 eV (PAW, Γ point, dipole correction) then relaxed it for up to 12 steps, towards 0.12 eV/Å. Atoms tagged 0 stayed where the potentials put them, and those tagged 2 moved as one body. The undoped stacks' and crystalline oxides' values were calculated beforehand in the DFT code, with the same PAW files. A threshold shift is the vacuum step of a blank, which is the same stack with a layer of HfO₂, less this stack's.", "check_against_measurements": "This method missed its check: for six elements, differences between mean shifts were 0.32 V off, where 0.25 was allowed and predicting no change gives 0.44. That supports a large change's direction, and not its size. The other quantities are unchecked. Measured with Ti alone, in other stacks: about +0.25 V for 1 nm of its oxide (Maeng et al., Applied Physics Letters 96, 082905, 2010). No measured shift was compared for Tl.", "limits": "There is no silicon channel, gate metal or fixed charge, and the layer was put at the interface by hand. The potentials have no explicit long-range electrostatics. PET-MAD's energies favour large dipoles more than r²SCAN's do, so it probably exaggerates differences between layers. The slab's free faces can set its gap. The melt's height is fixed by an assumed volume for each oxide, which the added thickness mostly repeats.", "note": "This is one small glass. Its step scatters from glass to glass by 0.6 to 1.2 V, depending on the layer, so only the mean of many is a prediction. A state's shares are as the DFT code divides it among the atoms, and another division would give other shares.", "zero_of_the_shifts": "The blank only adds HfO₂ to HfO₂, which should shift nothing, yet its vacuum step lies 0.26 ± 0.05 V from that of the stack with no layer, for an unknown cause. So the zero of these shifts is unsure by about that much, and those from the blank were mostly more negative than the measured ones.", "threshold_shift_of_all_cells_V": {"mean": -0.962, "standard_error": 0.072, "cells": 125, "mean_from_the_stack_with_no_layer": -0.69}, "r2SCAN": {"vacuum_step_hafnia_less_silica_eV": -0.162, "slab_gap_eV": 3.599, "highest_filled_state_shares": {"O": 0.95, "Si": 0.0, "Hf": 0.05, "Tl": 0.0, "Ti": 0.0}, "lowest_empty_state_shares": {"O": 0.26, "Si": 0.02, "Hf": 0.04, "Tl": 0.31, "Ti": 0.37}, "threshold_shift_V": -1.457, "largest_force_left_eV_per_angstrom": 0.072, "dopants": {"Ti": {"effective_coordination_number": 3.75, "oxygen_bond_angstrom": 1.843, "share_of_its_oxygens_on_Si": 0.67, "share_of_its_oxygens_on_Hf": 0.22}, "Tl": {"effective_coordination_number": 6.1, "oxygen_bond_angstrom": 2.843, "share_of_its_oxygens_on_Si": 0.58, "share_of_its_oxygens_on_Hf": 0.42}}, "Si_O_Si_bridges": 45, "oxygens_on_one_Si": 7, "O_O_bonds": 0}, "structure_from_the_learned_potentials": {"cell_angstrom": [10.5, 10.5, 29.0], "elements": "O O O O O O Si Si O Si Si O Si Si O O O Si O O O O O Si O Si O O O O O O Si O O Si Si Si O Si O O O O Si O O O Si O O Si Si Si O Si O O O Si O Si O O O Si O O O Si O O O Hf O Hf O O Hf O O O O O Hf Hf O O O O O O Hf O Hf O O O O Hf O O O O O O Hf Hf Hf Hf O O Hf O O O Hf Hf O O O Hf O O O Hf Hf Hf O Hf O O O Hf Hf O O Hf O O O O O Hf Tl Ti Ti O O O Tl O O Tl Tl Tl Tl O O", "tags": "010010110101110000001111100001100101110110010101000011100010001111111111211221122212122212112112111122211112121122222122212122222121121112112111111111111111111", "positions_angstrom": [[6.141, 8.973, 7.398], [1.305, 4.527, 13.536], [9.391, 1.949, 9.158], [10.166, 5.298, 6.352], [1.092, 7.841, 9.951], [6.963, 2.756, 8.51], [8.362, 3.221, 9.311], [0.722, 10.375, 13.346], [1.742, 6.793, 5.58], [5.126, 8.515, 10.27], [8.683, 5.002, 6.958], [8.858, 0.378, 11.198], [7.725, 4.755, 11.856], [2.491, 8.54, 15.068], [5.403, 3.307, 6.552], [3.148, 7.397, 7.756], [1.824, 9.548, 8.081], [3.17, 6.574, 6.352], [3.683, 3.306, 8.53], [4.172, 9.455, 9.147], [6.768, 8.206, 10.332], [6.716, 3.95, 12.929], [9.269, 7.853, 11.056], [2.916, 3.671, 10.128], [4.522, 7.013, 10.272], [0.199, 6.823, 6.102], [8.494, 9.266, 6.674], [4.538, 7.1, 5.624], [6.724, 8.22, 5.102], [2.789, 2.208, 10.808], [8.485, 3.009, 18.126], [7.877, 6.436, 6.736], [0.592, 8.653, 8.668], [9.501, 4.775, 12.08], [10.077, 9.801, 9.151], [9.056, 0.421, 9.619], [0.351, 7.908, 11.385], [4.325, 9.79, 13.04], [7.638, 0.006, 8.912], [7.754, 7.831, 11.643], [3.643, 8.563, 13.88], [3.407, 5.007, 6.604], [8.854, 4.558, 8.531], [0.873, 6.617, 12.174], [5.357, 8.448, 6.041], [7.591, 6.437, 12.471], [4.016, 9.436, 6.383], [3.923, 2.56, 13.154], [8.147, 7.855, 5.892], [7.968, 3.675, 6.272], [6.979, 1.038, 6.565], [7.304, 10.127, 7.386], [2.786, 1.687, 12.378], [5.258, 5.587, 10.024], [5.184, 0.309, 13.911], [4.506, 4.257, 7.519], [0.11, 7.644, 7.504], [5.345, 5.358, 8.432], [7.678, 9.083, 12.714], [3.329, 9.028, 7.831], [9.567, 7.525, 5.124], [6.842, 2.643, 6.9], [8.001, 3.345, 10.848], [9.648, 0.078, 13.706], [5.03, 9.149, 11.738], [8.355, 0.062, 12.705], [4.19, 4.523, 10.708], [0.755, 9.28, 12.146], [6.701, 5.328, 10.596], [0.618, 5.001, 12.111], [1.287, 1.409, 13.034], [1.55, 4.422, 10.76], [10.282, 3.683, 23.896], [3.233, 9.367, 18.435], [8.541, 8.227, 18.158], [10.28, 10.374, 22.37], [5.031, 9.255, 22.083], [6.777, 5.373, 20.21], [5.037, 6.789, 19.753], [5.03, 6.533, 21.884], [5.031, 4.004, 22.074], [6.779, 3.684, 23.893], [10.273, 2.686, 19.899], [8.53, 9.259, 22.077], [4.984, 1.553, 19.738], [6.781, 5.122, 22.364], [10.283, 6.49, 23.835], [10.278, 1.24, 23.847], [3.268, 2.696, 19.916], [1.53, 9.254, 22.078], [10.217, 5.391, 20.142], [3.345, 5.392, 20.166], [1.53, 7.781, 23.467], [3.285, 0.157, 20.173], [3.245, 4.185, 18.416], [8.532, 4.009, 22.081], [8.525, 0.2, 18.254], [5.046, 2.989, 18.18], [1.402, 8.226, 18.256], [6.802, 9.413, 18.676], [5.038, 1.283, 21.886], [8.531, 6.536, 21.881], [3.278, 8.93, 23.898], [6.787, 0.148, 20.243], [1.484, 0.186, 18.259], [3.251, 8.999, 16.407], [6.759, 4.109, 18.609], [1.531, 2.535, 23.472], [8.527, 6.781, 19.742], [5.03, 7.783, 23.47], [3.185, 0.132, 12.261], [6.071, 2.62, 15.304], [10.283, 5.12, 22.364], [3.281, 6.487, 23.839], [1.535, 6.531, 21.881], [10.279, 8.931, 23.894], [3.281, 10.368, 22.369], [10.271, 9.403, 18.677], [6.78, 6.49, 23.838], [6.781, 8.932, 23.896], [8.532, 1.288, 21.886], [1.541, 1.585, 19.716], [1.533, 4.002, 22.077], [5.166, 8.19, 18.184], [3.282, 3.681, 23.894], [3.282, 5.12, 22.364], [8.53, 7.786, 23.466], [5.032, 2.536, 23.468], [3.283, 1.239, 23.839], [8.548, 1.595, 19.732], [1.527, 1.282, 21.889], [6.811, 7.925, 20.062], [10.224, 7.941, 20.087], [6.781, 10.374, 22.371], [10.326, 4.193, 18.411], [10.26, 0.164, 20.242], [5.1, 5.482, 18.183], [8.531, 2.536, 23.473], [5.075, 0.173, 18.25], [6.779, 2.661, 20.017], [6.785, 1.241, 23.846], [0.037, 4.721, 16.27], [1.524, 2.983, 18.143], [1.517, 6.829, 19.771], [8.833, 6.644, 15.858], [1.552, 5.169, 15.346], [5.907, 2.219, 13.677], [1.545, 5.483, 18.333], [7.457, 1.289, 13.172], [1.858, 7.039, 15.173], [5.167, 6.904, 16.087], [3.301, 7.922, 19.892], [2.961, 4.506, 16.215], [5.685, 1.589, 10.487], [3.744, 1.529, 16.037], [4.375, 5.207, 13.306], [8.831, 2.3, 15.477], [1.41, 9.708, 14.658], [8.414, 5.497, 18.156]]}, "structure_after_r2SCAN": {"cell_angstrom": [10.5, 10.5, 29.0], "elements": "O O O O O O Si Si O Si Si O Si Si O O O Si O O O O O Si O Si O O O O O O Si O O Si Si Si O Si O O O O Si O O O Si O O Si Si Si O Si O O O Si O Si O O O Si O O O Si O O O Hf O Hf O O Hf O O O O O Hf Hf O O O O O O Hf O Hf O O O O Hf O O O O O O Hf Hf Hf Hf O O Hf O O O Hf Hf O O O Hf O O O Hf Hf Hf O Hf O O O Hf Hf O O Hf O O O O O Hf Tl Ti Ti O O O Tl O O Tl Tl Tl Tl O O", "tags": "010010110101110000001111100001100101110110010101000011100010001111111111211221122212122212112112111122211112121122222122212122222121121112112111111111111111111", "positions_angstrom": [[6.141, 8.973, 7.398], [1.286, 4.528, 13.398], [9.391, 1.949, 9.158], [10.166, 5.298, 6.352], [1.098, 7.851, 9.947], [6.963, 2.756, 8.51], [8.357, 3.217, 9.313], [0.615, 10.452, 13.273], [1.742, 6.793, 5.58], [5.121, 8.523, 10.261], [8.683, 5.002, 6.958], [8.859, 0.38, 11.186], [7.696, 4.756, 11.834], [2.382, 8.63, 14.912], [5.403, 3.307, 6.552], [3.148, 7.397, 7.756], [1.824, 9.548, 8.081], [3.17, 6.574, 6.352], [3.683, 3.306, 8.53], [4.172, 9.455, 9.147], [6.753, 8.209, 10.3], [6.705, 3.962, 12.919], [9.239, 7.846, 10.984], [2.878, 3.714, 10.077], [4.506, 7.028, 10.267], [0.199, 6.823, 6.102], [8.494, 9.266, 6.674], [4.538, 7.1, 5.624], [6.724, 8.22, 5.102], [2.701, 2.252, 10.73], [8.348, 3.431, 17.821], [7.877, 6.436, 6.736], [0.592, 8.653, 8.668], [9.464, 4.802, 11.984], [10.077, 9.801, 9.151], [9.056, 0.422, 9.616], [0.309, 7.929, 11.357], [4.233, 9.837, 12.95], [7.638, 0.006, 8.912], [7.738, 7.828, 11.604], [3.493, 8.584, 13.689], [3.407, 5.007, 6.604], [8.854, 4.558, 8.531], [0.818, 6.637, 12.14], [5.357, 8.448, 6.041], [7.57, 6.444, 12.438], [4.016, 9.436, 6.383], [3.848, 2.588, 13.058], [8.147, 7.855, 5.892], [7.968, 3.675, 6.272], [6.979, 1.038, 6.565], [7.304, 10.127, 7.386], [2.707, 1.722, 12.284], [5.224, 5.591, 10.027], [5.051, 0.333, 13.875], [4.506, 4.257, 7.519], [0.11, 7.644, 7.504], [5.345, 5.358, 8.432], [7.667, 9.072, 12.681], [3.329, 9.028, 7.831], [9.567, 7.525, 5.124], [6.842, 2.643, 6.9], [7.963, 3.334, 10.835], [9.557, 0.14, 13.693], [5.035, 9.213, 11.696], [8.288, 0.074, 12.67], [4.139, 4.549, 10.693], [0.657, 9.314, 12.114], [6.667, 5.321, 10.582], [0.578, 5.024, 12.007], [1.198, 1.453, 12.901], [1.496, 4.483, 10.638], [10.146, 4.148, 23.577], [3.101, 9.762, 18.156], [8.402, 8.662, 17.839], [10.144, 10.838, 22.052], [4.895, 9.72, 21.765], [6.642, 5.832, 19.887], [4.917, 7.224, 19.45], [4.894, 6.998, 21.566], [4.895, 4.468, 21.756], [6.643, 4.149, 23.575], [10.133, 3.127, 19.61], [8.394, 9.723, 21.759], [4.853, 1.991, 19.427], [6.645, 5.587, 22.046], [10.147, 6.954, 23.517], [10.142, 1.705, 23.529], [3.139, 3.131, 19.629], [1.394, 9.718, 21.76], [10.1, 5.847, 19.825], [3.199, 5.845, 19.851], [1.394, 8.246, 23.149], [3.15, 0.597, 19.864], [3.121, 4.6, 18.145], [8.396, 4.473, 21.763], [8.402, 0.648, 17.939], [4.907, 3.418, 17.882], [1.253, 8.644, 17.944], [6.684, 9.86, 18.384], [4.902, 1.747, 21.568], [8.395, 7.0, 21.563], [3.142, 9.394, 23.579], [6.657, 0.617, 19.923], [1.371, 0.599, 17.944], [3.223, 9.076, 16.196], [6.624, 4.548, 18.3], [1.395, 2.999, 23.154], [8.395, 7.231, 19.424], [4.894, 8.247, 23.152], [3.128, 0.178, 12.122], [5.969, 2.645, 15.223], [10.147, 5.585, 22.046], [3.145, 6.951, 23.521], [1.399, 6.995, 21.563], [10.143, 9.395, 23.576], [3.145, 10.832, 22.051], [10.135, 9.835, 18.369], [6.644, 6.955, 23.52], [6.645, 9.396, 23.578], [8.396, 1.753, 21.568], [1.409, 2.002, 19.412], [1.397, 4.466, 21.759], [5.072, 8.632, 17.934], [3.146, 4.146, 23.576], [3.146, 5.584, 22.046], [8.394, 8.25, 23.148], [4.896, 3.001, 23.15], [3.147, 1.704, 23.52], [8.41, 2.038, 19.425], [1.391, 1.746, 21.571], [6.703, 8.387, 19.775], [10.085, 8.391, 19.773], [6.645, 10.838, 22.053], [10.187, 4.598, 18.134], [10.132, 0.614, 19.918], [4.962, 5.923, 17.867], [8.395, 3.0, 23.154], [4.926, 0.599, 17.943], [6.646, 3.123, 19.711], [6.649, 1.706, 23.528], [-0.122, 4.923, 15.996], [1.393, 3.39, 17.873], [1.371, 7.245, 19.439], [8.912, 7.091, 15.566], [1.426, 5.328, 15.145], [5.813, 2.235, 13.609], [1.408, 5.905, 17.978], [7.315, 1.262, 13.054], [1.64, 7.192, 14.979], [5.323, 7.476, 15.854], [3.159, 8.351, 19.583], [2.882, 4.726, 15.957], [5.622, 1.576, 10.446], [3.509, 1.864, 15.868], [4.395, 5.297, 13.391], [8.765, 2.573, 15.339], [1.347, 9.852, 14.579], [8.294, 5.927, 17.845]]}, "run_times": ["melt and quench of 2 cells with the learned potential PET-MAD, 64 runs (159 atoms): 1,997 to 5,311 s each on 4 vCPUs (AMD EPYC, Intel Xeon).", "r²SCAN relaxation, 125 runs (159 atoms): 112 to 1,273 s each on 16 vCPUs (AMD EPYC, Intel Xeon).", "HSE06 single point, 4 runs (159 atoms): 459 to 720 s each on 16 vCPUs (AMD EPYC)."]}